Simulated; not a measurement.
{"formula": "GaAlAs2", "space_group": "R3m", "property": "Pockels effect", "method": {"name": "r²SCAN perturbation theory for χ⁽²⁾, the Raman tensors, the Born charges and the vibrations at Γ, in a clamped cell at 0 K and at low optical frequency", "program": "The DFT code, with our own scripts for combining those by Veithen, Gonze and Ghosez's formula", "known_error": "In our tests on three crystals whose gaps in r²SCAN are under 1.5 eV, CdSe's r was 0.9 times the measured one, GaAs's 1.4 times, and CuCl's had the wrong sign."}, "notes": ["r is in Voigt's notation, with x along a and z along c. Symmetry gives the entries that aren't listed, and all change sign in the inverted crystal.", "Each largest value is over all polarisations of the light and directions of the field. The field's sense, which isn't given, is the one that makes r positive, and its parts' signs follow that.", "A field E changes the refractive index n by −n³rE/2.", "The remaining notes are on the crystal's structure and ground state.", "The gap in r²SCAN is typically 20 to 30% too narrow, by our tests."], "structure": {"cell": {"a": 4.012, "c": 19.652}, "sites": [["Ga", "3a", 0, 0, 0], ["Al", "3a", 0, 0, 0.4995], ["As", "3a", 0, 0, 0.125], ["As", "3a", 0, 0, 0.6247]], "relaxed_in": "r²SCAN", "starting_structure": "a calculated one from the Materials Project"}, "values": {"largest_r_pm_per_V": 2.11, "largest_n3r_pm_per_V": 65.1, "largest_n3r_over_the_permittivity_along_the_field_pm_per_V": 5.51, "of_the_largest_r": {"light_polarised": "at θ = 71° from z and φ = −30° from x", "field": "at θ = 67° from z and φ = −30° from x", "electrons_part_pm_per_V": 3.01, "ions_part_pm_per_V": -0.9, "clamped_permittivity_along_the_field": 11.8, "vibrations_that_give_most": [{"frequency_cm-1": 256, "part_pm_per_V": -0.58, "kinetic_energy": "50% on Ga and 50% on As"}, {"frequency_cm-1": 359, "part_pm_per_V": -0.29, "kinetic_energy": "74% on Al and 26% on As"}]}, "r_pm_per_V": {"r22": 1.46, "r33": -1.4, "r13": 1.12, "r51": 1.03}, "electrons_parts_pm_per_V": {"r22": 2.16, "r33": -2.29, "r13": 1.44, "r51": 1.47}, "ions_parts_pm_per_V": {"r22": -0.7, "r33": 0.89, "r13": -0.33, "r51": -0.44}, "refractive_indices_for_light_polarised": {"across c": 3.137, "along c": 3.114}}, "ground_state": {"method": "r²SCAN", "program": "dft", "energy_above_hull_meV_per_atom": 3, "magnetic_order": "none"}, "notes_on_the_results": {"notes": ["The electrons' response keeps r²SCAN's own gap, which is about 1.3 eV on its k-mesh, though a mesh can miss the band edges. The cell is clamped, as above its acoustic resonances, so the part that a piezoelectric strain adds is left out.", "The product n³r is largest for about the same light and field as r.", "The ratio of n³r to the clamped permittivity along the field is largest for about the same light and field as r."]}, "run_times": {"this_property": ["r²SCAN DFPT Raman tensors and χ⁽²⁾ with their ground state (4 atoms, 6×6×6 k-mesh, 13×13×13 k-mesh for the density and further k-points of its own for the field's response): 13 s on one H100 GPU.", "r²SCAN DFPT Γ-point phonons, permittivity and Born charges with their ground state (4 atoms, 256 k-points, 864-point k-mesh for the density and further k-points of its own for the field's response): 47 s on 4 vCPUs (AMD EPYC 9R45).", "Together these used 3.1 vCPU-minutes and 13 s of an H100."]}}